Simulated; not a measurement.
{"formula": "Pd3S", "space_group": "Cmcm", "property": "core-level shift in X-ray photoemission", "of": {"line": "S 2p", "reference": "2H-TaS₂, in space group 194"}, "method": {"name": "r²SCAN without spin–orbit coupling, with a core electron lifted to the Fermi level on one atom in a supercell of 32 atoms, and the valence electrons relaxed (ΔSCF). Our own script subtracts the reference crystal's result", "program": "VASP 6.6.1", "known_error": "In our tests on 43 lines of metals it missed the measured shifts by 0.3 eV on average, and Pd's and Pt's in intermetallics were about 0.6 too high."}, "notes": ["A positive shift is a higher binding energy than the reference's. The initial-state part is from the level's depth in the ground state, and the screening part is positive where the hole is screened less well than in the reference. Satellites, vibrations and surfaces are left out.", "The level's depth is from the crystal's own cell, and the screening part from two runs of the supercell with the same settings, with the hole and without. There the hole's atom is a species of its own, and the others may have softer PAW files.", "The reference was calculated at its measured structure."], "structure": {"cell": {"a": 7.357, "b": 5.353, "c": 6.41}, "sites": [["Pd", "4a", 0, 0, 0], ["Pd", "8g", 0.1942, 0.3451, 0.25], ["S", "4c", 0, 0.6918, 0.25]], "relaxed_in": "r²SCAN", "starting_structure": "a calculated one from the Materials Project"}, "values": {"binding_energy_from_the_fermi_level_eV": 162.84, "binding_energy_shift_eV": 2.03, "initial_state_part_eV": 2.32, "screening_part_eV": -0.29, "counted_from": "the Fermi level", "reference_counted_from": "the Fermi level"}, "ground_state": {"method": "r²SCAN", "program": "our DFT code", "energy_above_hull_meV_per_atom": 0, "magnetic_order": "none"}, "run_times": {"this_property": ["VASP, r²SCAN ground state with its core levels, 2 runs: 26 s (6 atoms, 900 k-points) and 2.0 min (8 atoms, 648 k-points) on 16 vCPUs.", "VASP, r²SCAN ΔSCF core-level binding energy from a ground state and a core-hole run, 2 runs: 5.2 min (32 atoms, 4×4×4 k-mesh) and 13 min (54 atoms, 48 k-points) on 16 vCPUs (Intel Xeon).", "Together these used 5.6 vCPU-hours.", "Its runs, timed or not, include those on its reference."]}}